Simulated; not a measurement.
{"formula": "Cs2AgInCl6", "space_group": "Fm-3m", "property": "lattice thermal conductivity", "of": {"temperature_K": 600}, "method": {"name": "the phonons' Boltzmann equation with three-phonon, four-phonon and isotope scattering, and wave-like tunnelling between branches, on forces from r²SCAN+rVV10", "program": "The DFT code, phono3py 4.13 and FourPhonon 1.3, with our own scripts for the force constants", "known_error": "In our tests near 300 K, some in PBEsol, crystals that were too anharmonic for this method or had imaginary modes came out at 0.3 to 4 times the measured value."}, "notes": ["Wavevectors q are in the reciprocal axes of the conventional cell.", "The remaining notes are on the crystal's structure and ground state.", "r²SCAN+rVV10 puts Cu's and Ag's filled d levels too high, so such a compound's gap is typically 1 to 2 eV too narrow, and can close."], "caution": "Some of these results are doubtful; see the notes after them.", "values": {"conductivity_W_per_m_K": null}, "structure": {"cell": {"a": 10.423}, "sites": [["Cs", "8c", 0.25, 0.25, 0.25], ["Ag", "4a", 0, 0, 0], ["In", "4b", 0.5, 0.5, 0.5], ["Cl", "24e", 0.2576, 0, 0]], "relaxed_in": "r²SCAN+rVV10", "starting_structure": "a measured one from the Crystallography Open Database"}, "ground_state": {"method": "r²SCAN+rVV10", "program": "dft", "energy_above_hull_meV_per_atom": 0, "magnetic_order": "none"}, "notes_on_the_results": {"notes": ["The conductivity isn't settled, since in displacements as large as thermal motion's at 600 K the cubic forces are 39.6% of the harmonic ones, and we trust force constants of the lattice at rest only up to 30%. The fitted force constants give no imaginary phonon.", "Its phonons' widths are on average 25.2% of their frequencies, counting none as over 100%, where we trust this perturbation theory only up to 8%. Without four-phonon scattering, whose calculated rates are unsure once they are so high, the mean width would be 13.8%. The solution itself came to 0.40 W/(m K), as a mean over directions. That and the figures below may be far off, and count as no values. In our tests, crystals that were too anharmonic mostly came out at 0.4 to 0.9 times their measured conductivities, but CuI at 4 times. The force constants were fitted to the forces in 52 randomly displaced supercells, with Born charges found by perturbation theory with r²SCAN.", "The heat capacity is 1.45 MJ/(m³ K). In displacements as large as classical thermal motion's, the cubic forces are 40% of the harmonic ones. The strongest bonds set that figure, which says little of a loosely held atom. Over all the modes, most of which carry little heat, the phonons' widths are on average 25.2% of their frequencies, and would be 13.8% without four-phonon scattering. Four-phonon collisions make 35% of the scattering of those that carry the heat.", "Half of the heat is carried by phonons below 38 cm⁻¹, and nine tenths below 229, in a spectrum that reaches 300 and whose widest gap runs from 153 to 175. Half is carried by free paths of over 1.2 nm, in modes that hold 2.3% of the heat capacity. Half is carried by phonons that are faster than 1.7 km/s, and half by those that live longer than 1.1 ps. These medians follow whichever modes still carry the heat, so more scattering can raise them.", "By frequency, in steps of 50 cm⁻¹ from zero, the shares of the heat are 58, 20, 2, 3, 10 and 7%. By branch, counted from the lowest at each wavevector, the first 6 carry 18, 17, 22, 1, 1 and 0%, and the other 24 together 41%.", "These are the 8 modes with the largest shares of the heat on this mesh of 729 wavevectors, each with its number of equivalent wavevectors, its frequency, speed and lifetime, and their joint share: branch 3 at q = (1/9, 1/9, 1/9), ×8, 21 cm⁻¹, 3.4 km/s, 5.3 ps, 8.6%; branch 3 at q = (1/3, 1/9, 1/9), ×24, 38 cm⁻¹, 2.5 km/s, 2.1 ps, 4.2%; branch 3 at q = (2/9, 2/9, 0), ×12, 34 cm⁻¹, 2.9 km/s, 2.8 ps, 3.9%; branch 3 at q = (2/9, 0, 0), ×6, 25 cm⁻¹, 3.1 km/s, 3.4 ps, 3.4%; branch 1 at q = (1/9, 1/9, 1/9), ×8, 12 cm⁻¹, 1.8 km/s, 5.3 ps, 2.6%; branch 2 at q = (1/9, 1/9, 1/9), ×8, 12 cm⁻¹, 1.8 km/s, 5.3 ps, 2.6%; branch 1 at q = (1/3, 1/9, 1/9), ×24, 21 cm⁻¹, 1.6 km/s, 3.0 ps, 2.4%; branch 2 at q = (1/3, 1/9, 1/9), ×24, 21 cm⁻¹, 1.7 km/s, 2.8 ps, 2.4%. The modes nearest Γ also stand for the longer waves that the mesh misses, so their shares, and those of the lowest frequencies, depend on the mesh. The four-phonon rates are sampled at random, so the lifetime and share of a mode that is scattered mostly that way can be far off.", "It would be 37% higher without four-phonon scattering, the same with one isotope of each element, and the same by relaxation times. Tunnelling between modes gives 50% of it, or 0.20 W/(m K), which is left out of the shares of the heat above. Our own correction for the longest sound waves, which phono3py's mesh samples poorly, gives 6% of the conductivity. In grains of 100 nm, whose walls scatter every phonon, it is 0.39 W/(m K), or 98% as much. That includes 0.20 W/(m K) of tunnelling, which was calculated again with the walls' scattering added to the modes' widths. Of the heat in those grains, tunnelling aside, half is carried below 38 cm⁻¹ and nine tenths below 232, and the lowest three branches carry 56%. Tunnelling isn't calculated again for the mean values without four-phonon scattering and with one isotope of each element, but is held at 0.20 W/(m K).", "By the fitted force constants, the lowest optical mode at Γ is 45 cm⁻¹, with 100% of its kinetic energy on Cl; and the lowest mode of the waves that double the cell, at L, is 39 cm⁻¹, moving the atoms mostly across the wavevector, with 65% of its kinetic energy on Cs, 24% on Cl and 11% on In. Under 40 cm⁻¹ the fit can be off by tens of cm⁻¹, and can hide a weak instability. A mode can be low because its atoms are heavy, so these shares needn't show which atom is held most loosely.", "At 600 K its phonons are strongly damped. Heat then also shifts their frequencies, which is left out, and can change the value by a third or more.", "A separate calculation of its harmonic spectrum, by frozen waves, found no imaginary mode at its own wavevectors."]}, "run_times": {"this_property": ["Drawing of randomly displaced supercells: 1 s on 4 vCPUs (AMD EPYC).", "r²SCAN+rVV10 single point, 56 runs: from 8 s (30 atoms, 9 k-points) to 25 s (50 atoms, 12 k-points) on 16 vCPUs, summing to 13 min.", "r²SCAN DFPT permittivity and Born charges with their ground state (10 atoms, 4×4×4 k-mesh, further k-points of its own for the field's response): 37 s on 4 vCPUs (Intel Xeon).", "phono3py and FourPhonon, phonon Boltzmann transport with three-phonon scattering and randomly sampled four-phonon processes, after a fit of force constants to given forces (10 atoms, 729 three-phonon q-points): 53 s on 16 vCPUs (AMD EPYC).", "Together these used 3.7 vCPU-hours."]}}